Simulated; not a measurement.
{"formula": "BaCaRu2O8", "space_group": "R-3", "property": "lattice thermal conductivity", "of": {"temperature_K": 600}, "method": {"name": "the phonons' Boltzmann equation with three-phonon, four-phonon and isotope scattering but none by spins, and wave-like tunnelling between branches, on forces from r²SCAN", "program": "The DFT code, phono3py 4.13 and FourPhonon 1.3, with our own scripts for the force constants", "known_error": "In our tests near 300 K, some in PBEsol, crystals that were too anharmonic for this method or had imaginary modes came out at 0.3 to 4 times the measured value."}, "notes": ["The crystal is taken as perfectly ordered, and any mixing of its elements on one kind of site, as in a solid solution, would usually lower the conductivity, and greatly if their masses differ widely.", "The forces are those of the antiferromagnetic state that was calculated, at 0 K. Heat that the spins carry is left out, and so is their scattering of phonons. That scattering would lower the lattice's part, above all where the spins are disordered. In our test at 300 K, MnF₂, MnO and MnTe, and NiO and Fe₂O₃ with a U, came out at 0.7 to 1.4 times their measured conductivities, but Cr₂O₃ at 3.4 times.", "An element's sites are numbered in the order in which the structure lists them.", "Wavevectors q are in the reciprocal axes of the conventional cell.", "The remaining notes are on the crystal's structure and ground state.", "r²SCAN can choose the wrong magnetic order, or give one to a crystal that really has none."], "caution": "Some of these results are doubtful; see the notes after them.", "values": {"conductivity_W_per_m_K": null}, "structure": {"cell": {"a": 5.374, "c": 22.233}, "sites": [["Ba", "3a", 0, 0, 0], ["Ca", "3b", 0, 0, 0.5], ["Ru", "6c", 0, 0, 0.2464], ["O", "6c", 0, 0, 0.3262], ["O", "18f", 0.0028, 0.3574, 0.4387]], "relaxed_in": "r²SCAN", "starting_structure": "a calculated one from the Alexandria database"}, "ground_state": {"method": "r²SCAN", "program": "dft", "energy_above_hull_meV_per_atom": 86, "magnetic_order": "antiferromagnetic"}, "notes_on_the_results": {"notes": ["The conductivity isn't settled, since at 600 K the calculated widths of its phonons are on average 27.1% of their frequencies, counting none as over 100%, and we trust this perturbation theory only up to 8%. Without four-phonon scattering, whose calculated rates are unsure once they are so high, the mean width would be 12.8%. The fitted force constants give no imaginary phonon.", "The solution itself came to 0.77 W/(m K), as a mean over directions. That and the figures below may be far off, and count as no values. In our tests, crystals that were too anharmonic mostly came out at 0.4 to 0.9 times their measured conductivities, but CuI at 4 times. The force constants were fitted to the forces in 58 randomly displaced supercells, with Born charges found by perturbation theory with PBEsol+U, on the crystal as relaxed in that, with a U of 3.5 eV on Ru.", "By direction, the solution came to 0.75 W/(m K) in the plane of a and b, and 0.81 along c.", "The heat capacity is 2.48 MJ/(m³ K). In displacements as large as classical thermal motion's, the cubic forces are 25% of the harmonic ones. The strongest bonds set that figure, which says little of a loosely held atom. Over all the modes, most of which carry little heat, the phonons' widths are on average 27.1% of their frequencies, and would be 12.8% without four-phonon scattering. Four-phonon collisions make 41% of the scattering of those that carry the heat.", "Half of the heat is carried by phonons below 40 cm⁻¹, and nine tenths below 259, in a spectrum that reaches 850 and whose widest gap runs from 382 to 765. Half is carried by free paths of over 0.78 nm, in modes that hold 1.6% of the heat capacity. Half is carried by phonons that are faster than 2.0 km/s, and half by those that live longer than 0.42 ps. These medians follow whichever modes still carry the heat, so more scattering can raise them.", "By frequency, in steps of 50 cm⁻¹ from zero, the shares of the heat are 59, 14, 6, 7, 3, 4 and 3%, with 3% above 350. By branch, counted from the lowest at each wavevector, the first 6 carry 22, 23, 19, 2, 2 and 2%, and the other 30 together 30%.", "These are the 8 modes with the largest shares of the heat on this mesh of 729 wavevectors, each with its number of equivalent wavevectors, its frequency, speed and lifetime, and their joint share: branch 2 at q = (1/9, 0, 0), ×6, 20 cm⁻¹, 2.8 km/s, 3.7 ps, 5.3%; branch 3 at q = (0, 0, 1/3), ×2, 17 cm⁻¹, 3.4 km/s, 11 ps, 4.6%; branch 3 at q = (1/9, 0, 0), ×6, 33 cm⁻¹, 4.1 km/s, 1.0 ps, 3.1%; branch 1 at q = (0, 1/9, 1/3), ×6, 21 cm⁻¹, 3.0 km/s, 2.0 ps, 2.6%; branch 1 at q = (1/9, 0, 0), ×6, 16 cm⁻¹, 2.4 km/s, 2.4 ps, 2.5%; branch 3 at q = (0, 1/9, 1/3), ×6, 35 cm⁻¹, 3.4 km/s, 1.2 ps, 2.0%; branch 2 at q = (0, 0, 1/3), ×2, 13 cm⁻¹, 2.6 km/s, 8.1 ps, 1.9%; branch 1 at q = (0, 0, 1/3), ×2, 13 cm⁻¹, 2.6 km/s, 8.1 ps, 1.9%. The modes nearest Γ also stand for the longer waves that the mesh misses, so their shares, and those of the lowest frequencies, depend on the mesh. The four-phonon rates are sampled at random, so the lifetime and share of a mode that is scattered mostly that way can be far off.", "It would be 23% higher without four-phonon scattering, the same with one isotope of each element, and the same by relaxation times. Tunnelling between modes gives 73% of it, or 0.56 W/(m K), which is left out of the shares of the heat above. Our own correction for the longest sound waves, which phono3py's mesh samples poorly, gives 3% of the conductivity. In grains of 100 nm, whose walls scatter every phonon, it is 0.76 W/(m K), or 99% as much. That includes 0.56 W/(m K) of tunnelling, which was calculated again with the walls' scattering added to the modes' widths. Of the heat in those grains, tunnelling aside, half is carried below 43 cm⁻¹ and nine tenths below 264, and the lowest three branches carry 61%. With tunnelling, the conductivity within such a grain is 0.75 W/(m K) along a, 0.75 along b and 0.79 along c. Tunnelling isn't calculated again for the mean values without four-phonon scattering and with one isotope of each element, but is held at 0.56 W/(m K).", "By the fitted force constants, the lowest optical mode at Γ is 58 cm⁻¹, moving the atoms mostly perpendicular to c, with 49% of its kinetic energy on Ba and 43% on O (30% on O1 and 13% on O2); and the lowest mode of the waves that double the cell, at q = (0, 1/2, 1), is 10 cm⁻¹, with 46% of its kinetic energy on Ba, 34% on Ru and 11% on O. Under 40 cm⁻¹ the fit can be off by tens of cm⁻¹, and can hide a weak instability. A mode can be low because its atoms are heavy, so these shares needn't show which atom is held most loosely.", "At 600 K its phonons are strongly damped. Heat then also shifts their frequencies, which is left out, and can change the value by a third or more.", "A separate calculation of its harmonic spectrum, by frozen waves, found no imaginary mode at its own wavevectors.", "The remaining notes are on the crystal's structure and ground state.", "Without a U, the gap in r²SCAN of a compound with moments on an open d shell can be several times too narrow.", "The ground state leaves out spin–orbit coupling, which is strong on Ru, and can change or remove the moments, and with them the order and any gap."]}, "run_times": {"this_property": ["Drawing of randomly displaced supercells: 2 s on 4 vCPUs (AMD EPYC).", "r²SCAN single point, 62 runs (spin-polarised): from 17 s (72 atoms, 2×2×2 k-mesh) to 4.2 min (120 atoms, 12 k-points) on 16 vCPUs, summing to 70 min.", "PBEsol+U single point, 4 runs (24 atoms, spin-polarised): from 7 s (16 k-points, light settings) to 14 s (49 k-points) on 4 vCPUs (Intel Xeon), summing to 42 s.", "PBEsol+U single point (24 atoms, 98 k-points, spin-polarised): 10 s on 16 vCPUs (Intel Xeon).", "PBEsol+U search for the lowest filling of the orbitals, 2 runs (24 atoms, 16 k-points, spin-polarised, light settings): 7 to 8 s each on 4 vCPUs (Intel Xeon).", "PBEsol+U relaxation (24 atoms, 49 k-points, spin-polarised, 7 steps): 17 s on 16 vCPUs (Intel Xeon).", "PBEsol+U single point with band energies, 3 runs (24 atoms, 98 k-points, spin-polarised): from 23 s (bands at 19 k-points) to 32 s (bands at 42 k-points) on 16 vCPUs, summing to 80 s.", "PBEsol+U DFPT permittivity and Born charges with their ground state (24 atoms, 98 k-points, further k-points of its own for the field's response, spin-polarised): 84 s on 16 vCPUs (Intel Xeon).", "phono3py and FourPhonon, phonon Boltzmann transport with three-phonon scattering and randomly sampled four-phonon processes, after a fit of force constants to given forces (12 atoms, 729 three-phonon q-points): 4.1 min on 16 vCPUs (AMD EPYC).", "Together these used 21 vCPU-hours."]}}